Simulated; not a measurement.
{"formula": "NaTaO3", "space_group": "Pnma", "property": "Seebeck coefficient against doping and temperature", "of": {"carriers": "holes"}, "method": {"name": "Boltzmann equation at a constant relaxation time, on r²SCAN's bands with spin–orbit coupling", "program": "The DFT code and BoltzTraP2 26.3.1", "known_error": "In our only tests with gaps over 1 eV in r²SCAN, on three oxides and TiCoSb, whose gaps reach 2.2 eV, it fell short of all 14 measured coefficients, typically by a third."}, "notes": ["BoltzTraP2 interpolated the bands from 339 k-points that symmetry leaves distinct, and misses further points near the edges by about 1 meV.", "Each mass is that of one parabolic band with as many holes and the same conductivity or Seebeck coefficient.", "The values without an axis are for grains of all orientations side by side.", "While one sign of carrier conducts, the coefficient depends on how the relaxation time changes with energy, and not on its length. The second set of values has scattering in proportion to the density of states, which in doped crystals missed measurements by more, nearly always falling short, and sometimes had the wrong sign.", "Doping only moves the Fermi level in the static crystal's bands, which is crude at 10²¹ per cm³. Phonon drag and polarons are left out, and whether the crystal can be so doped or so heated isn't calculated.", "The remaining notes are on the crystal's structure and ground state.", "In a wide-gap oxide of Ti, V, Nb, Ta, Mo or W, the gap in r²SCAN is typically 0 to 15% below the measured edge of absorption, by our tests.", "With spin–orbit coupling a gap in r²SCAN is usually too narrow, so it needn't be nearer the real one than the gap without."], "caution": "Some of these results are doubtful; see the notes after them.", "structure": {"cell": {"a": 5.522, "b": 7.77, "c": 5.455}, "sites": [["Na", "4c", 0.0258, 0.25, 0.5047], ["Ta", "4a", 0, 0, 0], ["O", "4c", -0.0139, 0.25, 0.0693], ["O", "8d", 0.2129, 0.5355, 0.2881]], "relaxed_in": "r²SCAN", "starting_structure": "a measured one from the Crystallography Open Database"}, "values": {"net_doping_per_cm3": [1e+18, 1e+19, 1e+20, 1e+21], "seebeck_coefficient_microvolt_per_K": {"300 K": [815, 617, 420, 227], "600 K": [884, 686, 487, 289], "900 K": [911, 713, 514, 315]}, "seebeck_coefficient_with_scattering_by_density_of_states_microvolt_per_K": {"300 K": [768, 570, 374, 199], "600 K": [867, 669, 471, 277], "900 K": [902, 704, 505, 307]}, "seebeck_coefficient_by_axis_microvolt_per_K": {"a": {"300 K": [822, 623, 426, 233], "600 K": [888, 690, 491, 293], "900 K": [914, 716, 517, 318]}, "b": {"300 K": [797, 599, 401, 211], "600 K": [873, 675, 477, 280], "900 K": [906, 707, 509, 310]}, "c": {"300 K": [835, 637, 439, 242], "600 K": [891, 693, 495, 295], "900 K": [913, 715, 516, 317]}}, "conductivity_over_relaxation_time_1e18_per_ohm_m_s": {"300 K": [0.006, 0.06, 0.6, 6.1], "600 K": [0.0066, 0.066, 0.66, 6.7], "900 K": [0.0067, 0.067, 0.67, 6.8]}, "conductivity_over_relaxation_time_by_axis_1e18_per_ohm_m_s": {"a": {"300 K": [0.0055, 0.055, 0.55, 5.8], "600 K": [0.0064, 0.064, 0.64, 6.5], "900 K": [0.0066, 0.066, 0.66, 6.7]}, "b": {"300 K": [0.0074, 0.074, 0.73, 7.2], "600 K": [0.0072, 0.072, 0.72, 7.2], "900 K": [0.0071, 0.071, 0.71, 7.1]}, "c": {"300 K": [0.005, 0.05, 0.51, 5.5], "600 K": [0.0062, 0.062, 0.62, 6.4], "900 K": [0.0065, 0.065, 0.65, 6.5]}}, "fermi_level_below_the_valence_band_top_eV": {"300 K": [-0.18, -0.12, -0.06, 0.01], "600 K": [-0.4, -0.28, -0.16, -0.04], "900 K": [-0.65, -0.47, -0.29, -0.1]}, "conductivity_mass_in_electron_masses": {"300 K": [4.7, 4.7, 4.7, 4.6], "600 K": [4.3, 4.3, 4.3, 4.2], "900 K": [4.2, 4.2, 4.2, 4.2]}, "seebeck_mass_in_electron_masses": {"300 K": [12, 12, 12, 12], "600 K": [10, 10, 10, 10], "900 K": [8.4, 8.4, 8.4, 8.2]}, "highest_power_factor_over_relaxation_time_1e10_W_per_m_K2_s": {"300 K": 32, "600 K": 56, "900 K": 67}, "doping_at_that_power_factor_per_cm3": {"300 K": 1e+21, "600 K": 1e+21, "900 K": 1e+21}, "seebeck_coefficient_at_that_power_factor_microvolt_per_K": {"300 K": 227, "600 K": 289, "900 K": 315}, "gap_of_these_bands_eV": 3.12}, "ground_state": {"method": "r²SCAN", "program": "dft", "energy_above_hull_meV_per_atom": 0, "magnetic_order": "none"}, "notes_on_the_results": {"notes": ["The bands have a gap of 3.12 eV, against a gap of 3.23 eV without spin–orbit coupling.", "Within 0.3 eV of their top, the valence bands have maxima at Γ (one valley), at the zone-boundary point k = (0.5, 0, 0.5) (one valley, 0.04 eV lower), at a point near k = (0, 0.25, 0) (2 valleys, 0.08 eV lower) and at a point near k = (0, 0.12, 0.14) (2 valleys, 0.17 eV lower). Here k is in the reciprocal axes of the conventional cell. Valleys with a barrier of under 15 meV between them count as one.", "The highest power factor is sought among the dopings of 10¹⁷ to 10²¹ per cm³ that give the coefficient the carriers' own sign, and leave the Fermi level within 0.5 eV of the gap. At 300, 600 and 900 K it is still rising at one of those limits."]}, "run_times": {"this_property": ["r²SCAN+SOC single point with band energies, 3 runs (20 atoms, 36 k-points): from 20 s (bands at 42 k-points) to 63 s (bands at 199 k-points) on 16 vCPUs (AMD EPYC), summing to 2.1 min.", "BoltzTraP2, band interpolation and Boltzmann transport (20 atoms, 18 bands, 339 irreducible k-points): 7 s on 4 vCPUs (Intel Xeon).", "BoltzTraP2, band interpolation and search for valleys (20 atoms, 18 bands, 339 irreducible k-points): 3 s on 4 vCPUs (Intel Xeon).", "Together these used 34 vCPU-minutes."]}}